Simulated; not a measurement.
{"subject": "Diffusion of one Ru adatom at an A step (with a square microfacet), with Ge in every third site of its edge, of Ru(0001)", "series": ["Ru adatoms at an A step (with a square microfacet) of Ru(0001), with a solute in its edge, in which the solute changes"], "substrate": "The cell has Ru₁₀₇Ge and one adatom, in 8.07 × 19.12 Å at 90°, and is 24.5 Å high. It was cut from the hcp crystal (a = 2.691 Å in PBEsol, and r²SCAN+rVV10's c/a of 1.577), with close-packed rows along x, and its lowest 54 atoms are held. The slab is the vicinal (1 0 -1 8) face, whose straight steps have no kinks and lie only four or five rows apart. The added element's arrangement is a chosen model, and wasn't compared with others, such as mixed, clustered or misfitted ones. The clean slab was relaxed in each semilocal method, also from one random shake, which found nothing lower by over 0.02 eV. No other reconstruction was tried, whatever the real face does.", "method": {"PBEsol": "Plane-wave PAW in the DFT code, with a cutoff of 420 eV (the middle of a smooth one), 4 × 2 k-points shifted off Γ, Gaussian smearing of 0.15 eV extrapolated to zero, and a dipole correction. Spin is collinear, with a free moment. Each site and saddle is converged to 0.03 eV/Å on DFT's own forces, and each saddle's DFT curvature along its path is negative or nearly zero, unless a doubt says otherwise. Forces had an SCF tolerance of 1e-6 eV an atom, which is looser than the default. Each energy had the default, and the program's search for lower electronic states. In a magnetic slab that search keeps the order of the slab's moments.", "r²SCAN+rVV10": "Converged in the same way at its own lattice constant (+0.2%), with a cutoff of 450 eV. Its points began at PBEsol's, and it had no search of its own for other sites or paths.", "RPBE": "Converged in the same way at its own lattice constant (+1.6%), with a cutoff of 420 eV. Its points began at PBEsol's, and it had no search of its own for other sites or paths.", "search": "The learned potential PET-MAD-S v1.6.0 and then PET-OMAD-S v1.0.0, corrected to this case's 65 PBEsol points, proposed the structures. From 30 unlike places it found 12 sites and traced 11 paths between sites, and 6 exchanges with one surface atom, of which DFT followed the lowest if it came within about 0.6 eV of the hops. Every energy here is DFT's, but which sites a saddle joins, and the stability of each point in other directions, rest on that corrected potential.", "left_out": "The energies have no zero-point or thermal part, and no spin–orbit coupling. The cell is neutral, and the surface has no defects but those named."}, "known_errors": ["Against 5 measured barriers along steps, r²SCAN+rVV10's median error is 35% (0.27 eV), and against 10 measured Ehrlich–Schwoebel barriers it is 0.15 eV (120% of their mean size), with 0.68 eV the worst. PBEsol's are 39% and 136%, and RPBE's 30% and 98%. Always guessing the median measured value would err by 18% and 0.05 eV (44%), so both miss our marks. It was noticed afterwards that one measured descent probably counts from a trap at the step's brink. Counted so, r²SCAN+rVV10's median error falls to 0.10 eV (85%), which still misses. Real steps have kinks, at which descent can be easier. On flat faces, mostly of metals, r²SCAN+rVV10's barriers have a median error of 26% against 87 measurements, which misses our mark of 20%.", "Against 26 measured adsorption energies of metal atoms, nearly all on metals, r²SCAN+rVV10's median error is 26% (0.53 eV; always guessing the measured median gives 15%), and it binds too strongly in 21. That misses our mark of 10%.", "A harder search from other starts, begun on another potential, was made for 7 random cases of this sort (1 slower one had not ended, and may do worse). It changed none of 27 barriers by over 0.03 eV, and 1 more had a value in only one of the searches. Rearranged structures are only met by chance, and it met one over 0.1 eV below the usual search's lowest in none of those cases.", "In 4 random cases at steps, one more layer with a finer k-mesh and more vacuum changed barriers by a mean of 0.02 eV (4% of their mean size) and at most 0.05 eV, and adsorption energies by a mean of 0.01 eV (1% or less of their mean size) and at most 0.01 eV. It changed one case's Ehrlich–Schwoebel barriers by more, from +0.09 to -0.06 eV by a hop, and from -0.07 to -0.16 by exchange. Wider terraces weren't tried. "], "meanings": "An adsorption energy is from the clean slab and the free atom, and is negative where the atom binds. The terrace's hop runs along the step, between the first and second rows behind the edge's own. A barrier for descending counts from the lowest site at the brink, or from the terrace's if the brink has none. An Ehrlich–Schwoebel barrier is the descent's saddle less that of the terrace's hop. In an exchange the adatom takes the place of an atom of the edge, and pushes it out to the step's foot. Exchange on the terrace and along the foot isn't covered, though on some (100) faces it is the terrace's easier move.", "doubts": ["Some of these results are doubtful; see the notes after them."], "energies_eV": {"barrier for hopping on the terrace": {"r²SCAN+rVV10": 0.499}, "barrier for hopping along the step's foot": {"PBEsol": 1.571, "r²SCAN+rVV10": 1.312, "RPBE": 1.374}, "barrier for descending by a hop": {"PBEsol": 0.93, "r²SCAN+rVV10": 0.841, "RPBE": 0.791}, "barrier for descending by exchange": {"PBEsol": 0.581, "r²SCAN+rVV10": 0.495, "RPBE": 0.557}, "adsorption energy at the step's foot": {"PBEsol": -7.342, "r²SCAN+rVV10": -6.271, "RPBE": -5.646}}, "agreement_between_methods": ["The barrier for hopping along the step's foot spans 0.259 eV among these 3 methods, or 18% of their mean size.", "The adsorption energy at the step's foot spans 1.696 eV among these 3 methods, or 26% of their mean size.", "Of descent by a hop and descent by exchange, descent by exchange is lower in PBEsol, r²SCAN+rVV10 and RPBE.", "They agree on the sign of each energy that more than one of them gives."], "rates_per_second": {"about": "At 25, 100, 250 and 400 °C, for crossing one copy of that saddle from the site that its barrier counts from, by transition-state theory with no tunnelling or recrossing. Every method takes PBEsol's prefactors, which treat the adatom alone, on a held slab, as a quantum harmonic oscillator. The prefactors haven't been checked against measurements, and an error of 0.1 eV in a barrier changes a rate 49-fold at 25 °C and 5.6-fold at 400 °C.", "hopping on the terrace": {"prefactor": "3.3e12, 3.3e12, 3.3e12, 3.3e12 (from vibrations of 3.4, 3.7 and 6.7 THz at the site, and 4.2 and 6.3 THz across the saddle)", "PBEsol": "1.4e0, 4.2e2, 2.9e5, 1.1e7", "r²SCAN+rVV10": "1.2e4, 6.0e5, 5.1e7, 6.0e8", "RPBE": "1.1e1, 2.2e3, 9.5e5, 2.7e7", "fastest_over_slowest": "9.0e3, 1.4e3, 1.8e2, 56"}, "hopping along the step's foot": {"prefactor": "4.8e12, 4.8e12, 4.8e12, 4.8e12 (from vibrations of 4.0, 4.1 and 6.2 THz at the site, and 3.3 and 6.3 THz across the saddle)", "PBEsol": "1.3e-14, 2.9e-9, 3.5e-3, 8.2e0", "r²SCAN+rVV10": "3.2e-10, 9.1e-6, 1.1e0, 7.1e2", "RPBE": "2.9e-11, 1.3e-6, 2.8e-1, 2.5e2", "fastest_over_slowest": "2.4e4, 3.1e3, 3.1e2, 87"}, "descending by a hop": {"prefactor": "2.4e12, 2.4e12, 2.4e12, 2.4e12 (from vibrations of 3.4, 3.6 and 6.7 THz at the site, and 5.1 and 6.7 THz across the saddle)", "PBEsol": "4.5e-4, 6.5e-1, 2.6e3, 2.6e5", "r²SCAN+rVV10": "1.4e-2, 1.0e1, 1.9e4, 1.2e6", "RPBE": "1.0e-1, 4.9e1, 5.7e4, 2.8e6", "fastest_over_slowest": "2.2e2, 75, 22, 11"}, "descending by exchange": {"prefactor": "3.3e12, 3.3e12, 3.3e12, 3.3e12 (assumed to be that for hopping on the terrace, so these rates may be tenfold off or more)", "PBEsol": "5.0e2, 4.7e4, 8.3e6, 1.5e8", "r²SCAN+rVV10": "1.4e4, 6.8e5, 5.6e7, 6.5e8", "RPBE": "1.3e3, 9.9e4, 1.4e7, 2.2e8", "fastest_over_slowest": "28, 15, 6.7, 4.4"}}, "sites_and_saddles_in_PBEsol": {"terrace site": {"nearest_neighbours_A": "1 Ru at 2.32, 2 Ru at 2.37", "distance_beyond_the_edge's_row_A": -3.11, "height_over_the_edge's_row_A": 1.75, "most_displaced_atom_of_the_slab": "Ru, by 0.17 Å", "adatom's_Bader_charge_e": -0.05, "adatom's_Hirshfeld_moment_muB": 0.0, "change_in_the_work_function_eV": -0.28, "atoms_around_the_adatom_A": "Ru 0.00 0.00 0.00; Ru 0.00 -1.21 -1.98; Ru -1.44 1.26 -1.40; Ru 1.45 1.26 -1.40; Ru -2.69 -1.03 -1.99; Ru 2.69 -1.03 -1.99; Ge 0.00 3.51 -0.96; Ru 0.00 0.95 -3.66"}, "saddle on the terrace": {"nearest_neighbours_A": "1 Ru at 2.28, 1 Ru at 2.29, 1 Ru at 2.63", "distance_beyond_the_edge's_row_A": -3.5, "height_over_the_edge's_row_A": 1.73, "most_displaced_atom_of_the_slab": "Ru, by 0.32 Å", "adatom's_Bader_charge_e": -0.06, "adatom's_Hirshfeld_moment_muB": 0.0, "change_in_the_work_function_eV": -0.24, "adatom's_rough_share_of_the_motion_along_the_path": 0.87, "atoms_around_the_adatom_A": "Ru 0.00 0.00 0.00; Ru 0.55 1.80 -1.30; Ru -1.01 -0.82 -1.89; Ru 1.77 -0.72 -1.81; Ru -2.27 1.66 -1.35; Ru 3.16 1.60 -1.38; Ru 0.40 -2.95 -2.41; Ru -0.91 1.31 -3.54; Ru -0.92 3.86 -0.93; Ru -3.66 -0.64 -1.92; Ru 0.40 -0.94 -4.06; Ru 1.76 1.33 -3.57"}, "site at the brink": {"energy_over_the_terrace_site_eV": 0.221, "nearest_neighbours_A": "2 Ru at 2.35, 1 Ru at 2.38", "distance_beyond_the_edge's_row_A": -0.63, "height_over_the_edge's_row_A": 1.72, "most_displaced_atom_of_the_slab": "Ru, by 0.18 Å", "adatom's_Bader_charge_e": -0.08, "adatom's_Hirshfeld_moment_muB": 0.0, "change_in_the_work_function_eV": -0.24, "atoms_around_the_adatom_A": "Ru 0.00 0.00 0.00; Ru 1.45 1.08 -1.49; Ru -1.46 1.08 -1.49; Ru 0.00 -1.30 -2.00; Ru 2.67 -1.21 -2.00; Ru -2.68 -1.21 -2.00; Ru 0.00 0.81 -3.63"}, "saddle of the descent by a hop": {"energy_over_the_terrace_site_eV": 1.151, "nearest_neighbours_A": "2 Ru at 2.23", "distance_beyond_the_edge's_row_A": 0.83, "height_over_the_edge's_row_A": 1.4, "most_displaced_atom_of_the_slab": "Ru, by 0.23 Å", "adatom's_Bader_charge_e": 0.0, "adatom's_Hirshfeld_moment_muB": 0.0, "change_in_the_work_function_eV": -0.22, "adatom's_rough_share_of_the_motion_along_the_path": 0.93, "atoms_around_the_adatom_A": "Ru 0.00 0.00 0.00; Ru 1.57 -0.47 -1.52; Ru -1.57 -0.48 -1.52; Ru 0.00 -2.57 -1.97; Ru 0.00 -0.66 -3.60; Ru -1.36 1.62 -3.15; Ru 1.36 1.62 -3.15"}, "saddle of the descent by exchange": {"energy_over_the_terrace_site_eV": 0.802, "nearest_neighbours_A": "1 Ru at 2.30, 1 Ru at 2.35, 1 Ru at 2.37", "distance_beyond_the_edge's_row_A": -1.12, "height_over_the_edge's_row_A": 1.49, "most_displaced_atom_of_the_slab": "Ru, by 0.54 Å", "adatom's_Bader_charge_e": -0.07, "adatom's_Hirshfeld_moment_muB": 0.0, "change_in_the_work_function_eV": -0.16, "adatom's_rough_share_of_the_motion_along_the_path": 0.17, "atoms_around_the_adatom_A": "Ru 0.00 0.00 0.00; Ru 0.12 1.95 -1.22; Ru -1.43 -0.87 -1.64; Ru 1.46 -0.92 -1.63; Ru -2.59 1.40 -1.16; Ge 2.80 1.40 -1.12; Ru -1.28 1.20 -3.27; Ru 0.06 -3.07 -2.19; Ru 1.41 1.20 -3.34; Ru 0.05 -1.06 -3.84"}, "site at the step's foot": {"nearest_neighbours_A": "2 Ru at 2.45, 2 Ru at 2.56, 1 Ru at 2.60", "distance_beyond_the_edge's_row_A": 2.28, "height_over_the_edge's_row_A": -0.08, "most_displaced_atom_of_the_slab": "Ru, by 0.08 Å", "adatom's_Bader_charge_e": -0.03, "adatom's_Hirshfeld_moment_muB": 0.0, "change_in_the_work_function_eV": -0.06, "atoms_around_the_adatom_A": "Ru 0.00 0.00 0.00; Ru -1.39 -0.15 -2.01; Ru 1.40 -0.15 -2.01; Ru -1.29 -2.17 -0.41; Ru 1.29 -2.17 -0.41; Ru 0.00 2.11 -1.52; Ru 0.00 -2.44 -2.54; Ru -2.70 2.12 -1.57; Ru 2.70 2.12 -1.57; Ru 0.00 1.07 -3.93"}, "saddle along the step's foot": {"energy_over_the_terrace_site_eV": 0.316, "nearest_neighbours_A": "1 Ru at 2.22", "distance_beyond_the_edge's_row_A": 2.36, "height_over_the_edge's_row_A": -0.05, "most_displaced_atom_of_the_slab": "Ge, by 0.14 Å", "adatom's_Bader_charge_e": -0.06, "adatom's_Hirshfeld_moment_muB": 0.0, "change_in_the_work_function_eV": -0.09, "adatom's_rough_share_of_the_motion_along_the_path": 0.9, "atoms_around_the_adatom_A": "Ru 0.00 0.00 0.00; Ru 0.00 -0.24 -2.21; Ge 0.00 -2.43 -0.30; Ru -1.33 2.02 -1.59; Ru 1.33 2.02 -1.59; Ru -2.68 -0.19 -2.04; Ru 2.68 -0.19 -2.04; Ru -2.71 -2.29 -0.47; Ru 2.71 -2.29 -0.47; Ru -1.34 -2.50 -2.62; Ru 1.34 -2.50 -2.62"}}, "clean_surface": {"work_function_eV": {"PBEsol": 4.84, "r²SCAN+rVV10": 4.82, "RPBE": 4.55}, "largest_Hirshfeld_moment_of_an_atom_muB": {"PBEsol": 0.0, "r²SCAN+rVV10": 0.95, "RPBE": 0.0}}, "free_atom": {"moment_muB": {"PBEsol": 4.0, "r²SCAN+rVV10": 4.0, "RPBE": 4.0}}, "notes_on_the_results": {"doubts": ["The methods give the adatom unlike spins at its lowest site, with 0.0 μB in PBEsol, 1.0 μB in r²SCAN+rVV10 and 0.0 μB in RPBE.", "The clean slab is magnetic in r²SCAN+rVV10 (up to 0.95 μB on an atom), but not in PBEsol and RPBE. That magnetism may be an error of the functional, which its values then carry."]}, "run_times": ["r²SCAN+rVV10 relaxation of a bulk metal in the DFT code (2 atoms): 12 s on 8 vCPUs (AMD EPYC).", "r²SCAN+rVV10 relaxation of a clean slab (108 atoms): 4,615 s on 16 vCPUs (AMD EPYC).", "PBEsol relaxation of a bulk metal in the DFT code (2 atoms): 8 s on 8 vCPUs (AMD EPYC).", "PBEsol relaxation of a clean slab, 2 runs (108 atoms): 235 to 714 s each on 16 vCPUs (AMD EPYC).", "search for sites and paths on the learned potential PET-MAD-S v1.6.0 (109 atoms): 1,269 s on 8 vCPUs (AMD EPYC).", "PBEsol single points that steer the search in the DFT code, 14 runs (109 atoms): 268 to 833 s each on 16 vCPUs (AMD EPYC, Intel Xeon).", "search for sites and paths on the learned potential PET-OMAD-S v1.0.0, corrected to the DFT points so far (109 atoms): 907 s on 16 vCPUs (AMD EPYC).", "search for sites and paths on the learned potential PET-OMAD-S v1.0.0, corrected to the DFT points so far, 7 runs (109 atoms): 201 to 442 s each on 8 vCPUs (AMD EPYC, Intel Xeon).", "PBEsol points that settle a minimum, and its search for lower states, in the DFT code, 4 runs (109 atoms): 576 to 900 s each on 16 vCPUs (AMD EPYC).", "PBEsol points that settle a saddle, and its search for lower states, in the DFT code, 5 runs (109 atoms): 1,285 to 3,918 s each on 16 vCPUs (AMD EPYC, Intel Xeon).", "PBEsol single point of a clean slab, with the search for lower states, in the DFT code (108 atoms): 636 s on 16 vCPUs (Intel Xeon).", "PBEsol states of a free atom in the DFT code (1 atoms): 14 s on 8 vCPUs (AMD EPYC).", "PBEsol single points for the adatom's vibrations in the DFT code, 6 runs (109 atoms): 312 to 659 s each on 16 vCPUs (AMD EPYC, Intel Xeon).", "r²SCAN+rVV10 single point of a clean slab, with the search for lower states, in the DFT code (108 atoms): 4,257 s on 16 vCPUs (AMD EPYC).", "r²SCAN+rVV10 states of a free atom in the DFT code (1 atoms): 40 s on 8 vCPUs (AMD EPYC).", "r²SCAN+rVV10 points that settle a minimum, and its search for lower states, in the DFT code, 3 runs (109 atoms): 1,866 to 3,671 s each on 32 vCPUs (AMD EPYC).", "r²SCAN+rVV10 points that settle a saddle, and its search for lower states, in the DFT code, 5 runs (109 atoms): 3,320 to 8,944 s each on 32 vCPUs (AMD EPYC, Intel Xeon).", "RPBE relaxation of a bulk metal in the DFT code (2 atoms): 8 s on 8 vCPUs (AMD EPYC).", "RPBE relaxation of a clean slab, 2 runs (108 atoms): 218 to 594 s each on 16 vCPUs (AMD EPYC).", "RPBE single point of a clean slab, with the search for lower states, in the DFT code (108 atoms): 601 s on 16 vCPUs (AMD EPYC).", "RPBE states of a free atom in the DFT code (1 atoms): 16 s on 8 vCPUs (AMD EPYC).", "RPBE points that settle a minimum, and its search for lower states, in the DFT code, 3 runs (109 atoms): 585 to 1,297 s each on 16 vCPUs (AMD EPYC, Intel Xeon).", "RPBE points that settle a saddle, and its search for lower states, in the DFT code, 5 runs (109 atoms): 813 to 4,723 s each on 16 vCPUs (AMD EPYC).", "PBEsol single points that steer the search in the DFT code, 2 runs (109 atoms): 14 to 27 s each on one H100.", "PBEsol points that settle a saddle, and its search for lower states, in the DFT code, 3 runs (109 atoms): 49 to 64 s each on one H100.", "r²SCAN+rVV10 points that settle a saddle, and its search for lower states, in the DFT code, 2 runs (109 atoms): 256 to 344 s each on one H100.", "RPBE points that settle a saddle, and its search for lower states, in the DFT code, 2 runs (109 atoms): 99 to 108 s each on one H100.", "r²SCAN+rVV10 points that settle a minimum, and its search for lower states, in the DFT code (109 atoms): 300 s on one H100.", "RPBE points that settle a minimum, and its search for lower states, in the DFT code (109 atoms): 41 s on one H100."]}